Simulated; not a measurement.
{"formula": "RbTlNiBr6", "space_group": "P312", "property": "relaxed structure and formation energy", "method": {"name": "r²SCAN+U+rVV10 (U = 2.4 eV on Ni)", "program": "dft", "known_error": "On oxides and halides with a U in our tests, it missed measured formation enthalpies by 0.03 eV per atom and volumes by 2% on average. Its competing phases and elements may have used any of our builds. Put on one zero, their energies agreed within 0.13 meV per atom in nine of ten, but about one magnetic run in fifty ended in another state."}, "notes": ["A learned potential took the relaxation's first steps, and DFT finished it. No distortion of lower symmetry was looked for, except any that an order of spins or orbitals brings, so the crystal may be unstable against one.", "The values with spin–orbit coupling rest on a further run, with no atom moved and the spins started along c. All the others leave it out.", "The hull is built from a list of measured and predicted phases of these elements, in the same method. Most of those were relaxed by a learned potential and then loosely by DFT, which in a few left the potential's cell as it was.", "The energies of the metals with a U, and of O₂, F₂ and Cl₂, each have a shift that is fitted to measured formation enthalpies.", "The formation energy is relative to bcc Rb, hcp Tl, Ni's fitted energy and solid Br₂.", "Our list of phases has no other structure of this formula, so none was compared.", "In our tests on five chlorides and bromides, the gap in r²SCAN with a U was up to 1.5 eV too narrow.", "With spin–orbit coupling a gap in r²SCAN+U+rVV10 is usually too narrow, so it needn't be nearer the real one than the gap without.", "r²SCAN+U+rVV10 can choose the wrong magnetic order, or give one to a crystal that really has none."], "caution": "Some of these results are doubtful; see the notes after them.", "values": {"formation_energy_eV_per_atom": -0.903, "energy_above_hull_meV_per_atom": 42, "band_gap_eV": 1.93, "gap_is_direct": false, "least_direct_gap_eV": 1.96, "density_g_per_cm3": 4.48, "volume_Å3_per_atom": 34.07, "magnetic_order": "ferromagnetic", "kind_of_order_is_decided_in_this_method": false, "net_moment_μB_per_formula_unit": 2.0, "formation_energy_with_spin_orbit_eV_per_atom": -0.893, "band_gap_with_spin_orbit_eV": 1.81, "dimensions_of_bonding": 3, "is_polar": false, "nearest_neighbours_Å": {"Ni–Br": 2.57, "Tl–Br": 2.76, "Rb–Br": 3.37}, "neighbours": {"Rb": "6 Br at 3.37 Å [RbBr₆ octahedron, angles 80 to 103°]", "Tl": "6 Br at 2.76 Å [TlBr₆ octahedron, angles 80 to 96°]", "Ni": "6 Br at 2.57 Å [NiBr₆ octahedron, angles 88 to 96°]", "Br": "1 Ni at 2.57 Å, 1 Tl at 2.76 Å (Ni–Br–Tl 96°) and 1 Rb at 3.37 Å"}, "shortest_distances_of_other_pairs_Å": {"Tl–Ni": 3.95}, "lowest_mixture_of_other_formulas": [{"formula": "Rb3Tl2Br9", "space_group": "P2_1/c", "share_of_atoms": 0.518, "formation_energy_eV_per_atom": -1.229, "structure_is_by_analogy": true}, {"formula": "NiBr2", "space_group": "R-3m", "share_of_atoms": 0.333, "formation_energy_eV_per_atom": -0.666, "structure_is_from": "the Materials Project"}, {"formula": "TlBr3", "space_group": "C2/m", "share_of_atoms": 0.148, "formation_energy_eV_per_atom": -0.577, "structure_is_by_analogy": true}], "energy_above_that_mixture_meV_per_atom": 42}, "structure": {"cell": {"a": 6.845, "c": 7.558}, "sites": [["Rb", "1a", 0, 0, 0], ["Tl", "1d", "1/3", "2/3", 0.5], ["Ni", "1f", "2/3", "1/3", 0.5], ["Br", "6l", 0.376, 0.0217, 0.2984]], "relaxed_in": "r²SCAN+U+rVV10 (U = 2.4 eV on Ni)", "before_relaxation": {"source": "a calculated one from the Alexandria database", "space_group": "P312", "cell": {"a": 6.992, "c": 7.743}, "sites": [["Rb", "1a", 0, 0, 0], ["Tl", "1d", "1/3", "2/3", 0.5], ["Ni", "1f", "2/3", "1/3", 0.5], ["Br", "6l", 0.3845, 0.0279, 0.3037]]}}, "notes_on_the_results": {"notes": ["Another state ties with parallel spins, which are shown by convention.", "The lowest orders that were compared lie within 1 meV per magnetic atom of each other, so in this method the crystal would order only below about 10 K, if at all, unless other pairs of spins couple more strongly.", "Through its 6 Br, Tl shares edges with 3 Ni. Through its 6 Br, Ni shares edges with 3 Tl. That count leaves out Rb.", "The magnetic order is undecided, since the lowest states are too close to rank with confidence.", "Occupations of the d shells' natural orbitals, out of 1 for each spin, with U = 2.4 eV on Ni: Ni, majority 1.00 × 5 and minority 1.00 × 2, 0.99, 0.19 × 2.", "The band gap is indirect, from a point near k = (0, 0, 0.32) to Γ. At their nearest, the two edges' k-points lie 0.26 Å⁻¹ apart. Both edges of the gap belong to the majority spin. The least direct gap within one spin lies at Γ. Here k is in the reciprocal axes of the conventional cell."]}, "run_times": {"relaxation_and_ground_state": ["The learned potential PET-OMat, first guess at the structure, which DFT may not use (9 atoms): 10 s on 4 vCPUs (AMD EPYC).", "r²SCAN+U+rVV10 single point, 5 runs (9 atoms): from 8 s (48 k-points, light settings) to 43 s (150 k-points, spin-polarised) on 4 vCPUs (Intel Xeon), summing to 1.8 min.", "r²SCAN+U+rVV10 single point, 5 runs (spin-polarised): from 10 s (18 atoms, 32 k-points, light settings) to 55 s (18 atoms, 90 k-points) on 16 vCPUs (Intel Xeon), summing to 1.8 min.", "r²SCAN+U+rVV10 relaxation (9 atoms, 48 k-points, spin-polarised, 8 steps): 21 s on 16 vCPUs (Intel Xeon).", "r²SCAN+U+rVV10 single point with band energies, 2 runs (9 atoms, 180 k-points, spin-polarised): 15 s (bands at 10 k-points) and 21 s (bands at 35 k-points) on 16 vCPUs (Intel Xeon).", "r²SCAN+U+rVV10 single point with band energies (9 atoms, 3×3×3 k-mesh, bands at 12 k-points, spin-polarised): 30 s on 4 vCPUs (Intel Xeon).", "r²SCAN+U+rVV10+SOC single point with band energies, 2 runs (9 atoms, 3×3×3 k-mesh): 15 s (bands at 12 k-points) and 15 s (with a search for the band edges over many further k-points) on 16 vCPUs (Intel Xeon).", "Together these used 62 vCPU-minutes."]}}